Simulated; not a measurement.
{"formula": "AgGaSe2", "space_group": "I-42d", "property": "point defect", "of": {"defect": "N on Se's site"}, "method": {"name": "r²SCAN+rVV10 supercell at one k-point, searched from several starting structures in PBEsol, corrected for its size, and set against HSE06's band edges", "program": "VASP 6.6.1, with our DFT code for the band edges and the permittivity, and pydefect 0.10.1 for the correction", "known_error": "Twenty-four acceptors' levels were 0.26 eV from measured ones on average, and mostly too deep; formation energies were 0.5 eV off for Schottky and Frenkel pairs, nearly all in halides, and a like calculation of neutral oxygen vacancies was 0.8 eV off."}, "notes": ["N₂ is taken as no richer than at 1000 K and 1 bar, and all else is at 0 K.", "The remaining notes are on the crystal's structure and ground state.", "r²SCAN+rVV10 puts Cu's and Ag's filled d levels too high, so such a compound's gap is typically 0.6 to 1.1 eV too narrow, and can close."], "caution": "Some of these results are doubtful; see the notes after them.", "structure": {"cell": {"a": 5.989, "c": 10.916}, "sites": [["Ag", "4a", 0, 0, 0], ["Ga", "4b", 0, 0, 0.5], ["Se", "8d", 0.2813, 0.25, 0.125]], "relaxed_in": "r²SCAN+rVV10", "starting_structure": "a calculated one from the Open Quantum Materials Database"}, "values": {"host_band_gap_eV": 1.44, "stable_charges": [0, -1], "further_charges_may_be_stable": true, "transition_levels": [{"charges": "0/-1", "above_valence_band_eV": null, "below_conduction_band_eV": null}], "formation_energy_with_fermi_level_at_valence_band_top_eV": {"+1": 3.53, "0": 2.82, "-1": 3.13}, "formation_energy_with_fermi_level_in_mid_gap_eV": 2.41, "growth_for_these_energies": {"favours_the_defect": "most", "chemical_potentials_from_elements_at_0_K_eV": {"N": -1.03, "Se": -0.65}, "in_equilibrium_with": ["elemental Ag", "N₂ gas at 1000 K and 1 bar", "solid Ga₂Se₃ from the Materials Project"]}, "unpaired_electrons": {"0": 1, "-1": 0}}, "ground_state": {"method": "r²SCAN+rVV10", "program": "our DFT code", "energy_above_hull_meV_per_atom": 0, "magnetic_order": "none"}, "notes_on_the_results": {"notes": ["Charges from +1 to −1 were calculated, in a supercell of 48 atoms whose images lie 10.9 Å apart. There, at one mean-value k-point, away from Γ, VASP relaxed eight defect structures with PBEsol, and then, with r²SCAN+rVV10, the best at each charge that the defect held. A relaxation stops, often at its first step in the second functional, once it is predicted to gain under 4 meV more in the first or 8 meV in the second, and that gain is counted. One that runs out of steps may have up to 50 meV left. The size correction (after Kumagai and Oba) uses a static permittivity of 10.4. Of two sites it is on the one that is lowest at a charge of −1, by 0.00 eV in PBEsol. Its other charges were started only there, and on another site its levels may differ.", "Aligned by the mean electrostatic potential, HSE06's valence-band top lies 0.35 eV below r²SCAN+rVV10's, and its conduction-band bottom 0.27 eV above r²SCAN+rVV10's, whose gap is 0.82 eV with the supercell's settings. Unless it is said below, a deep level stays put while those edges move, so its depth changes by that edge's shift.", "It isn't clear whether one of its orbitals shifts with a band edge from r²SCAN to HSE06, which leaves its donor level and its acceptor level unsettled.", "At a charge of −1, it has 2 Ga at 1.88 Å and 2 Ag at 2.24 Å, where Se had 2 Ga at 2.41 Å and 2 Ag at 2.63 Å, and lies 0.3 Å off the site. At a charge of 0, with one unpaired electron and 38% of the atoms' spin on one N and two Ag, it has 2 Ga at 1.90 Å and 2 Ag at 2.22 Å, where Se had 2 Ga at 2.41 Å and 2 Ag at 2.63 Å, and lies 0.3 Å off the site.", "The following capture's numbers are only for information, and aren't settled, since its level may in truth be shallow. At a charge of 0 the defect can capture an electron from the conduction-band bottom, which frees 1.12 eV. The atoms then move, by 1.4 amu^½ Å in mass-weighted distance, and give 0.10 eV to phonons, so the emission peaks at 1.02 eV. Of that relaxation, 0.05 eV is the correction for the cell's size, mostly for the ions' polarisation beyond it. The motion and its forces are only those within the cell. They relax too little within the cell for the phonons' energy to be told from noise, but by a classical estimate the band is 0.17 eV wide at half its height at 300 K. As it came, that energy is 38 meV, for a Huang–Rhys factor of 2.6, which is only for information. The two states' parabolas cross 2.7 eV up, which is the classical barrier to capture without light. Any error in HSE06's gap passes into these energies.", "These further numbers aren't settled. At a charge of 0 the search for a trapped hole found one that is bound by 0.25 eV, but only 20% of it lies on its leading atom. The distortion that traps the hole costs 0.15 eV, so that its light would peak at 1.03 eV.", "These numbers aren't settled, and are only for information. Counted from the valence-band top, the runs put the level (0/−1) at 0.32 eV.", "At a charge of +1, where it isn't stable, the last carriers may be the band's own, which only so small a cell holds near the defect. Only the nearest neighbours are listed, so longer bonds may be left out.", "The remaining notes are on the crystal's structure and ground state.", "The crystal's relaxation began in space group Cc with 8 atoms in the primitive cell, and ended within 0.03 Å of the higher symmetry of space group I-42d.", "An estimate puts this formula's other structure higher. It rests on a stored DFT result in our DFT code's r²SCAN+rVV10."]}, "run_times": {"this_property": ["Our DFT code, r²SCAN single point, 2 runs (8 atoms): 10 s (60 k-points) and 26 s (200 k-points) on 4 vCPUs (AMD EPYC).", "Our DFT code, r²SCAN single point with band energies (8 atoms, 120 k-points, bands at 172 k-points): 15 s on 16 vCPUs (AMD EPYC).", "Our DFT code, r²SCAN single point with band energies, 2 runs (8 atoms): 17 s (5×5×5 k-mesh, bands at 4 k-points) and 19 s (120 k-points, bands at 5 k-points) on 4 vCPUs (AMD EPYC).", "Our DFT code, HSE06 single point with band energies (8 atoms, 75 k-points, bands at 3 k-points): 1.8 min on 16 vCPUs (AMD EPYC).", "Our DFT code, r²SCAN DFPT Γ-point phonons, permittivity and Born charges with their ground state (8 atoms, 120 k-points, further k-points of its own for the field's response): 1.8 min on 16 vCPUs (AMD EPYC).", "pydefect, finite-size charge corrections, 14 runs: 2 to 3 s each on 4 vCPUs, summing to 33 s.", "Its runs, timed or not, include those on the perfect crystal, and any on an element, but not those behind its hull of competing phases."]}}